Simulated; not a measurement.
{"formula": "Ca3TeO6", "space_group": "P2_1/c", "property": "electronic permittivity and Born charges", "method": {"name": "HSE06 perturbation theory, with the ions held, on the structure from r²SCAN", "program": "dft", "known_error": "In our tests of HSE06 on 19 crystals without moments, the electronic permittivity was typically 2% from the measured one, and at worst 35% too low."}, "notes": ["Those differ slightly, which adds to the error of any difference between the runs, and can by itself fail a check.", "The indices and the reflectance, at normal incidence, hold well below the gap and above the vibrations, and the polarisability is by Clausius and Mossotti's relation. A single permittivity is a mean over directions, and the single index and the reflectance follow from the mean electronic permittivity. The principal indices are listed lowest first, and the birefringence is their spread.", "Tensors have x along a and y in the plane of a and b, and a Born tensor is that of the atom at its site's listed position, with a row for each direction of the field. An element's sites are numbered in the structure's order.", "The structure's stability wasn't tested in HSE06.", "The values leave out spin–orbit coupling.", "The remaining notes are on the crystal's structure and ground state.", "The gap in r²SCAN is typically 20 to 30% too narrow, by our tests."], "caution": "Some of these results are doubtful; see the notes after them.", "structure": {"cell": {"a": 5.566, "b": 5.812, "c": 9.742, "beta": 124.55}, "sites": [["Ca", "2a", 0, 0, 0], ["Ca", "4e", 0.2288, 0.0549, 0.745], ["Te", "2d", 0.5, 0, 0.5], ["O", "4e", 0.1689, 0.1784, 0.4505], ["O", "4e", 0.26, 0.7258, 0.43], ["O", "4e", 0.3885, 0.0542, 0.2752]], "relaxed_in": "r²SCAN", "starting_structure": "a calculated one from the Materials Project"}, "values": {"electronic_permittivity": 3.29, "refractive_index": 1.81, "principal_refractive_indices": [1.803, 1.819, 1.82], "birefringence": 0.018, "reflectance_below_the_gap": 0.084, "electronic_polarisability_Å3_per_formula_unit": 13.4, "electronic_permittivity_tensor": [[3.31, 0, 0.02], [0, 3.31, 0], [0.02, 0, 3.25]], "born_charges_e": [{"site": "Ca1", "mean": 2.58, "tensor": [[2.53, 0.2, -0.25], [-0.09, 2.68, 0.06], [0.2, 0.16, 2.53]]}, {"site": "Ca2", "mean": 2.4, "tensor": [[2.45, 0.07, 0.08], [0.14, 2.43, 0.05], [-0.03, 0.14, 2.32]]}, {"site": "Te", "mean": 4.9, "tensor": [[4.93, 0.13, 0.15], [0.05, 4.9, -0.03], [-0.02, 0, 4.86]]}, {"site": "O1", "mean": -2.05, "tensor": [[-2.32, 0.44, -0.1], [0.44, -2.1, 0.04], [-0.12, 0.04, -1.73]]}, {"site": "O2", "mean": -2.05, "tensor": [[-1.98, -0.41, -0.17], [-0.43, -2.44, -0.28], [-0.16, -0.27, -1.73]]}, {"site": "O3", "mean": -2.04, "tensor": [[-1.88, 0.1, 0.23], [0.14, -1.68, 0.16], [0.21, 0.13, -2.56]]}]}, "ground_state": {"method": "r²SCAN", "program": "dft", "energy_above_hull_meV_per_atom": 0, "magnetic_order": "none"}, "notes_on_the_results": {"notes": ["The field's k-mesh was a little too coarse. So HSE06's response is corrected by two thirds of the change that r²SCAN shows from that mesh to a converged one, since HSE06's electronic permittivity changed by about that share in our tests. Uncorrected, the mean electronic permittivity is 3.28."]}, "run_times": {"this_property": ["HSE06 single point (20 atoms, 12 k-points): 13 s on 16 vCPUs (AMD EPYC).", "HSE06 DFPT permittivity and Born charges with their ground state (20 atoms, 12 k-points): 6.1 min on 16 vCPUs (AMD EPYC).", "r²SCAN DFPT permittivity and Born charges with their ground state (20 atoms, 12 k-points): 37 s on 16 vCPUs (AMD EPYC).", "r²SCAN DFPT permittivity and Born charges with their ground state (20 atoms, 36 k-points, further k-points of its own for the field's response): 10 s on 16 vCPUs (AMD EPYC).", "Together these used 1.9 vCPU-hours."]}}